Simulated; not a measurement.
{"formula": "PrFeO3", "space_group": "Pnma", "property": "band gap and magnetic moments under pressure", "method": {"name": "r²SCAN+U (U = 2.5 eV on Fe), from cells of slightly less and more volume with the shape and atoms relaxed, at 0 K", "program": "our DFT code", "known_error": "In our tests of r²SCAN on nine mostly stiff crystals without moments, the gap's dE/d ln V was on average 1.0 eV from the measured one and its dE/dP 7 meV per GPa, though a soft crystal's error per GPa can be many times that, and those tests say nothing of a magnet's slopes; none of those tests used our PAW files with 4f in the core."}, "notes": ["With 4f held in the core, the band edges are those of the other electrons, and the real crystal may have a 4f level between them.", "The remaining notes are on the crystal's structure and ground state.", "Pr is calculated as trivalent, with its 4f electrons held in the core, so their moment and levels are left out. Its PAW file is pslibrary's, regenerated with an added f projector that was set by agreement with VASP.", "Pr's filled 4f level can really lie above the anions' bands, and narrow the gap greatly.", "In our tests on oxides, the gap in r²SCAN with a U missed measured ones by 0.5 eV on average, and was about as often too wide as too narrow.", "r²SCAN+U can choose the wrong magnetic order, or give one to a crystal that really has none."], "caution": "Some of these results are doubtful; see the notes after them.", "structure": {"cell": {"a": 5.612, "b": 7.827, "c": 5.503}, "sites": [["Pr", "4c", 0.0463, 0.25, 0.489], ["Fe", "4a", 0, 0, 0], ["O", "4c", 0.4794, 0.25, 0.5824], ["O", "8d", 0.2106, 0.5442, 0.711]], "relaxed_in": "r²SCAN+U (U = 2.5 eV on Fe)", "starting_structure": "a measured one from the Crystallography Open Database"}, "values": {"gap_slope_with_pressure_meV_per_GPa": 0.7, "gap_slope_with_log_volume_eV": -0.12, "least_direct_gap_slope_with_log_volume_eV": -0.12, "log_moment_slope_with_log_volume": 0.12, "hydrostatic_bulk_modulus_GPa": 179}, "ground_state": {"method": "r²SCAN+U", "program": "our DFT code", "energy_above_hull_meV_per_atom": 0, "band_gap_eV": 2.7, "magnetic_order_without_4f_moments": "antiferromagnetic"}, "notes_on_the_results": {"notes": ["With 2% less and more volume (steps of 0.02 in ln V), and the shape and atoms relaxed, in the same magnetic order, the pressure changes by +3.73 and −3.43 GPa, which is a bulk modulus of 179 GPa. Each 1% of volume changes a by 0.44%, b by 0.32% and c by 0.24%.", "The r²SCAN+U gap changes by −1 meV when squeezed and by −6 meV when stretched, so dE/d ln V is −0.12 eV and dE/dP is 0.7 meV per GPa. The two sides differ, so that slope is rough.", "The gap stays direct, so the least direct gap has nearly the same slope.", "The integral of the spin density's size, which is 0.88 μB per atom, changes by −0.24% when squeezed and by +0.22% when stretched, so d ln m/d ln V is 0.12.", "A slope of under 1 eV in the volume is within the method's error, so even its sign is unsure."]}, "run_times": {"this_property": ["Our DFT code, r²SCAN+U relaxation in a fixed cell, 6 runs (20 atoms, 150 k-points, spin-polarised): from 22 s (2 steps) to 53 s (4 steps) on 16 vCPUs (AMD EPYC), summing to 3.9 min.", "Our DFT code, r²SCAN+U single point with band energies, 3 runs (20 atoms, 150 k-points, spin-polarised): from 22 s (bands at 49 k-points) to 24 s (bands at 61 k-points) on 16 vCPUs (AMD EPYC), summing to 69 s.", "Together these used 81 vCPU-minutes."]}}